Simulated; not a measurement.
{"compound": "Zr(C16H34N2O2)2", "formula": "C32H68N4O4Zr", "g_per_mol": 664.1, "ligands_with_charges_guessed_from_their_bond_lengths": {"C16H34N2O2": "CN(CCN(C)CC([O-])C(C)(C)C)CC([O-])C(C)(C)C, bound by 2 N and 2 O"}, "crystal": "The start is a measured structure (at 150 K, Day et al., 2007, doi:10.1039/b608680b; COD 7052057). Some of its sites were disordered, and only one of each was kept. As it's used here, it's in P-1 and is made of molecules, with 2 C32H68N4O4Zr in a primitive cell.", "method": "Plane-wave PAW DFT in VASP 6.6.1, at 520 eV, without spin–orbit coupling. rev-vdW-DF2 relaxed the crystal, with its cell and in its starting symmetry unless a mode at Γ proved clearly unstable, and the free molecule. r²SCAN-D4, r²SCAN+rVV10 and, in all but the dearest crystals, PBE0-D4 are single points on those structures. The compound is taken to stay this crystal and to evaporate whole: melting, other crystal forms, the loss of a ligand and decomposition weren't calculated, so a value doesn't show that it can be sublimed. Each molecule is in a cube that keeps it over 9 Å from its images, with a dipole correction. The crystal's k-mesh is 2×2×1 for its energies, in a primitive cell of 10.8×12.0×15.8 Å, and repeats over at least 10.5 Å for its relaxation. PBE0's exact exchange is cut off at 7 Å in both phases. No larger or smaller molecule was tried in the vapour. Its vibrations weren't calculated, so it has no vapour pressure, and the crystal's stability is untested.", "known_errors": ["In a check against measurements, rev-vdW-DF2 met our marks for enthalpies and temperatures, but missed our mark for changes between like compounds. They're mostly halides, carbonyls, cyclopentadienyls and β-diketonates, with no amide or alkoxide. Some vibrations, single points and gases' shapes were redone after its first scores.", "On 69 measured crystals the enthalpy's mean error was 13% in rev-vdW-DF2, 13% in r²SCAN-D4, 19% in r²SCAN+rVV10 and 11% in PBE0-D4, with biases of +8%, +3%, +17% and +3%. Part of that is the measurements', as two of one compound differ by 13% on average, in the 39 that have several. In rev-vdW-DF2 the change between 92 like pairs was off by 14 kJ/mol (81% of its mean size), with the right sign in 40 of the 53 changes of 10 kJ/mol or more.", "On 29, the kelvins at which a measured pressure is reached were off by 8%, 12%, 8% and 12%, in that order of methods, and the pressures by a mean 1.0, 1.6, 1.0 and 1.7 powers of ten. For the 16 metal-organics, hypothetical packings included, log10 of the calculated pressure over the measured one averaged +1.2, +1.9, +0.1 and +2.4, and 9 M(acac)3's entropies of sublimation were 12 to 20% too high, which r²SCAN+rVV10's high enthalpies offset.", "Hypothetical packings were off by 24% in 25 enthalpies and 15% in 6 temperatures, in rev-vdW-DF2. The worst temperature, ZrBr4's, was off by -44%.", "A second DFT program, our DFT code, repeated 44 early crystals' static energies on the same structures. It differed by a mean 1.5% in r²SCAN+rVV10, but was always lower in rev-vdW-DF2: by 4 to 7% for compounds with carbon, and by up to 18% for halides.", "In small crystals, 680 eV (six tested) or finer grids (five) moved the static energies by 0.6% at most. Another 3 Å on the least vacuum and the mesh's least repeat (eleven) moved them by up to 0.3%, or 2% in SbI3. A larger cell for the vibrations moved six crystals' entropies by up to 1.6%, and their lowest optical modes by up to 7%, but in 39 whose first cell had forces of over 0.04 eV/Å it moved the entropy by up to 6%, and in 17 of those a low mode by 10 to 58%. ", "For a random 30 early molecules of over 35 atoms, a longer search of the gas's shapes, from another seed, gained at most 0.6 kJ/mol (0.3% of the static energy). "], "spin": {"net_unpaired_electrons": "0", "about": "No other spin of the crystal's own molecule was calculated."}, "sublimation": [{"change": "Zr(C16H34N2O2)2, crystal → Zr(C16H34N2O2)2, gas", "static_energy_kJ_per_mol": {"rev-vdW-DF2": 161.7, "r²SCAN-D4": 139.2, "r²SCAN+rVV10": 170.6, "PBE0-D4": 128.0, "range": "42.6 kJ/mol, 28% of their mean size"}, "enthalpy_at_298_K_kJ_per_mol_guessed_as_2RT_less": {"rev-vdW-DF2": 156.8, "r²SCAN-D4": 134.3, "r²SCAN+rVV10": 165.6, "PBE0-D4": 123.1, "range": "42.5 kJ/mol, 29% of their mean size"}}], "parts_of_the_first_static_energy_kJ_per_mol": {"parting_the_rigid_molecules_in_rev-vdW-DF2": 166.2, "their_relaxing_in_the_gas_in_rev-vdW-DF2": -4.5, "the_D4_term_of_r²SCAN-D4": 105.0, "the_D4_term_of_PBE0-D4": 154.9}, "in_rev-vdW-DF2": {"mean_bonds_Å": {"measured": {"Zr–O": 2.062, "Zr–N": 2.613}, "relaxed_crystal": {"Zr–O": 2.077, "Zr–N": 2.645}, "gas": {"Zr–O": 2.075, "Zr–N": 2.647}}, "crystal": {"density_g_per_cm3": 1.232, "short_contacts_between_molecules_Å": {"H···H": 2.1, "C···H": 2.71, "C···C": 3.45}, "space_group": "P-1", "hall_symbol": "-P 1", "cell_Å_and_degrees": [10.753, 11.984, 15.771, 76.769, 73.103, 68.289], "fractional_sites": "Zr 0.2313 0.7847 0.2445; O 0.3734 0.6305 0.2944; O 0.1885 0.6783 0.1771; O 0.2681 0.9487 0.2267; O 0.0230 0.8812 0.2707; N 0.4836 0.7466 0.1394; N 0.2307 0.8797 0.0759; N 0.2304 0.8374 0.3963; N 0.0908 0.6768 0.3852; C 0.4996 0.3764 0.2389; C 0.5162 0.4053 0.3874; C 0.7196 0.3838 0.2593; C 0.2319 0.5277 0.0402; C 0.0061 0.5637 0.1509; C 0.0164 0.6803 0.9981; C 0.2285 0.2173 0.3327; C 0.0611 0.1984 0.2586; C 0.3010 0.1844 0.1727; C 0.6618 0.8709 0.3679; C 0.7484 0.9898 0.2251; C 0.7645 0.0264 0.3703; C 0.5144 0.5758 0.2610; C 0.1188 0.7251 0.1073; C 0.2658 0.0137 0.2910; C 0.9178 0.8300 0.3070; C 0.5620 0.4352 0.2856; C 0.0946 0.6243 0.0733; C 0.2122 0.1536 0.2643; C 0.7731 0.9290 0.3184; C 0.5585 0.8121 0.1626; C 0.1216 0.9980 0.0727; C 0.3716 0.7889 0.4096; C 0.1144 0.5539 0.3686; C 0.5480 0.6147 0.1599; C 0.2014 0.7956 0.0344; C 0.1831 0.9710 0.3809; C 0.9432 0.7495 0.3954; C 0.4831 0.7821 0.0436; C 0.3641 0.8968 0.0289; C 0.1400 0.7919 0.4754; C 0.1395 0.6690 0.4654; H 0.5124 0.2815 0.2694; H 0.5503 0.3749 0.1672; H 0.3891 0.4258 0.2440; H 0.5548 0.3067 0.4080; H 0.4035 0.4363 0.4101; H 0.5573 0.4492 0.4224; H 0.7672 0.4254 0.2913; H 0.7599 0.3988 0.1864; H 0.7548 0.2851 0.2807; H 0.2141 0.4500 0.0252; H 0.2925 0.4945 0.0920; H 0.2938 0.5632 0.9785; H 0.9774 0.4989 0.1272; H 0.0625 0.5137 0.2035; H 0.9102 0.6314 0.1811; H 0.0761 0.7208 0.9379; H 0.9912 0.6104 0.9779; H 0.9185 0.7514 0.0208; H 0.3348 0.1818 0.3424; H 0.1587 0.2065 0.3985; H 0.2049 0.3154 0.3094; H 0.9916 0.1979 0.3256; H 0.0423 0.1406 0.2218; H 0.0321 0.2924 0.2245; H 0.2714 0.2833 0.1524; H 0.2888 0.1427 0.1216; H 0.4110 0.1504 0.1743; H 0.5590 0.9376 0.3660; H 0.6648 0.8385 0.4388; H 0.6733 0.7930 0.3366; H 0.7578 0.9224 0.1842; H 0.8236 0.0368 0.1897; H 0.6444 0.0574 0.2302; H 0.8469 0.0661 0.3374; H 0.6642 0.0992 0.3734; H 0.7735 0.9892 0.4398; H 0.5746 0.6068 0.2926; H 0.0147 0.7906 0.1309; H 0.3732 0.9939 0.2972; H 0.9196 0.7704 0.2614; H 0.6658 0.7896 0.1216; H 0.5625 0.7865 0.2333; H 0.5055 0.9102 0.1514; H 0.1408 0.0576 0.1073; H 0.1191 0.0395 0.0024; H 0.0220 0.9862 0.1077; H 0.3792 0.8279 0.4645; H 0.4429 0.8112 0.3484; H 0.4021 0.6898 0.4254; H 0.2255 0.5064 0.3518; H 0.0728 0.5606 0.3113; H 0.0647 0.5027 0.4281; H 0.6605 0.5873 0.1309; H 0.5017 0.5716 0.1284; H 0.2990 0.7303 0.0047; H 0.1486 0.8468 0.9798; H 0.1914 0.0076 0.4369; H 0.0743 0.0008 0.3778; H 0.9132 0.8080 0.4473; H 0.8800 0.6887 0.4185; H 0.4761 0.7065 0.0186; H 0.5814 0.7959 0.0047; H 0.3706 0.9709 0.0560; H 0.3692 0.9252 0.9561; H 0.0359 0.8587 0.4821; H 0.1730 0.7851 0.5374; H 0.2447 0.6040 0.4568; H 0.0751 0.6336 0.5268"}, "gas": {"Zr(C16H34N2O2)2": {"search": "The learned potential OrbMol-v2 relaxed 32 shaken starts, with any groups turned, and no other isomer tried. DFT relaxed the shape that it has in the crystal's start, and the potential's lowest. They ended within 0.3 kJ/mol.", "ligand_atoms_at_bonding_distance": "Zr has 4 N and 4 O", "dipole_D": 1.67, "structure_Å": "Zr -0.079 -0.232 -0.002; O -1.947 -0.747 -0.763; O -0.006 1.318 -1.372; O 1.077 -1.795 0.740; O 0.805 1.015 1.393; N 0.119 -1.905 -2.038; N 2.272 -0.079 -1.215; N -1.272 -1.465 2.008; N -1.850 1.310 1.226; C -3.331 0.413 -3.224; C -4.703 -0.882 -1.561; C -4.013 -1.961 -3.696; C 0.292 2.583 -4.030; C -0.187 4.139 -2.145; C 2.144 3.963 -3.020; C 1.949 -4.068 3.642; C 2.868 -1.767 3.212; C 3.168 -3.603 1.521; C 1.330 2.155 4.072; C 0.717 4.397 3.095; C 2.672 3.121 2.210; C -2.300 -1.507 -1.887; C 1.143 2.062 -1.681; C 0.884 -2.630 1.849; C 0.351 2.303 1.720; C -3.578 -0.972 -2.603; C 0.856 3.178 -2.731; C 2.218 -3.002 2.568; C 1.256 2.991 2.786; C 0.084 -3.300 -1.571; C 3.329 0.119 -0.212; C -2.097 -2.581 1.518; C -2.559 2.130 0.233; C -1.088 -1.579 -2.820; C 2.230 1.083 -2.134; C -0.123 -1.960 2.789; C -1.111 2.188 2.163; C 1.341 -1.698 -2.834; C 2.519 -1.335 -1.946; C -2.115 -0.565 2.814; C -2.819 0.457 1.938; H -2.784 1.065 -2.527; H -4.288 0.897 -3.482; H -2.741 0.343 -4.151; H -5.648 -0.583 -2.042; H -4.465 -0.146 -0.780; H -4.864 -1.858 -1.072; H -4.155 -2.974 -3.283; H -3.278 -2.025 -4.513; H -4.971 -1.642 -4.139; H -0.039 3.388 -4.706; H -0.574 1.941 -3.807; H 1.040 1.987 -4.577; H -0.350 4.992 -2.824; H -1.149 3.626 -2.003; H 0.142 4.538 -1.169; H 2.895 3.352 -3.543; H 1.926 4.835 -3.657; H 2.598 4.337 -2.085; H 1.443 -4.949 3.212; H 1.325 -3.681 4.462; H 2.899 -4.410 4.084; H 2.353 -1.475 4.141; H 2.839 -0.904 2.529; H 3.919 -1.974 3.472; H 4.096 -3.954 2.001; H 3.435 -2.864 0.753; H 2.699 -4.465 1.015; H 2.081 2.578 4.760; H 1.622 1.121 3.834; H 0.370 2.134 4.614; H -0.254 4.366 3.612; H 0.592 4.985 2.169; H 1.421 4.942 3.745; H 2.662 3.654 1.243; H 3.320 3.684 2.902; H 3.118 2.129 2.054; H -2.569 -2.545 -1.565; H 1.521 2.584 -0.770; H 0.462 -3.610 1.510; H 0.377 2.961 0.820; H 0.044 -3.997 -2.434; H -0.801 -3.470 -0.948; H 0.972 -3.506 -0.963; H 4.331 0.131 -0.690; H 3.157 1.069 0.306; H 3.276 -0.691 0.523; H -2.498 -3.170 2.370; H -1.498 -3.248 0.888; H -2.922 -2.190 0.911; H -1.838 2.784 -0.271; H -3.346 2.746 0.716; H -3.010 1.470 -0.516; H -1.234 -2.312 -3.643; H -0.923 -0.581 -3.254; H 1.986 0.734 -3.146; H 3.228 1.557 -2.182; H -0.462 -2.641 3.598; H 0.356 -1.077 3.239; H -1.137 1.746 3.168; H -1.609 3.173 2.225; H 1.140 -0.893 -3.557; H 1.585 -2.603 -3.428; H 2.677 -2.121 -1.193; H 3.443 -1.259 -2.560; H -1.468 -0.064 3.548; H -2.867 -1.140 3.394; H -3.422 -0.055 1.173; H -3.506 1.073 2.559"}}}, "run_times": ["r²SCAN single point on a molecule, to choose its spin, in VASP (109 atoms): 82 s on 32 vCPUs (AMD EPYC).", "rev-vdW-DF2 relaxation of a crystal and its cell in VASP (218 atoms): 905 s on 32 vCPUs (Intel Xeon).", "single points on a crystal, up to r²SCAN+rVV10, in VASP (218 atoms): 925 s on 32 vCPUs (Intel Xeon).", "single points on a crystal, up to PBE0, in VASP (218 atoms): 11,142 s on 32 vCPUs (AMD EPYC).", "rev-vdW-DF2 single point on a molecule in its crystal's shape, in VASP (109 atoms): 182 s on 32 vCPUs (AMD EPYC).", "a search of a molecule's shapes, with the learned potential OrbMol-v2 (109 atoms): 447 s on 8 vCPUs (Intel Xeon).", "rev-vdW-DF2 relaxation of a molecule in VASP, 2 runs (109 atoms): 1,039 to 1,445 s each on 32 vCPUs (AMD EPYC).", "single points on a molecule, up to r²SCAN+rVV10, in VASP (109 atoms): 698 s on 32 vCPUs (AMD EPYC).", "single points on a molecule, up to PBE0, in VASP (109 atoms): 594 s on 32 vCPUs (Intel Xeon)."]}